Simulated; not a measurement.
{"formula": "NaGeBr3", "space_group": "R3c", "property": "refractive index and optical absorption", "method": {"name": "r²SCAN+rVV10 by independent particles, moved to HSE06's gap, without excitons, local fields, phonons or spin–orbit coupling", "program": "dft", "known_error": "In our tests on 54 crystals with direct gaps over 1.2 eV, it missed the refractive index measured below the gap by 3% on average, while Abbe numbers were about a quarter too high, and absorption near the edge was often only half the measured."}, "notes": ["The onsets share the error of HSE06's gap. In our tests on 31 oxides and halides of Zn, Cd, Ga, In, Ge, Sn or Sb, HSE06's gap was nearly always narrower than the measured one, by 0.55 eV on average.", "If this is a halide perovskite, its gap with the coupling is far too narrow: in our tests by 0.5 eV with germanium, and in static cubic cells by 1.1 to 2.1 with tin and 1.5 with lead.", "The remaining notes are on the crystal's structure and ground state.", "The gap of a halide in r²SCAN+rVV10 is typically 25 to 35% too narrow, by our tests."], "caution": "The crystal's structure or ground state is in some doubt; see the notes after the results.", "structure": {"cell": {"a": 7.044, "c": 20.654}, "sites": [["Na", "6a", 0, 0, 0], ["Ge", "6a", 0, 0, 0.1947], ["Br", "18b", 0.0095, 0.3571, 0.4228]], "relaxed_in": "r²SCAN+rVV10", "starting_structure": "a calculated one from the Alexandria database"}, "values": {"refractive_index_at_long_wavelengths": 2.1, "electronic_permittivity": 4.42, "refractive_index_at_589_nm": 2.24, "refractive_index_at_589_nm_by_polarisation": {"across c": 2.25, "along c": 2.23}, "birefringence_at_long_wavelengths": 0.021, "birefringence_at_589_nm": 0.019, "abbe_number": 9.2, "onset_of_direct_absorption_at_1_per_μm_eV": 2.86, "onset_above_band_gap_eV": 0.11, "onset_of_direct_absorption_at_10_per_μm_eV": 3.4, "direct_absorption_at_589_nm_per_μm": 0, "efficiency_of_an_ideal_solar_cell_0.5_μm_thick_by_direct_absorption_percent": 5.9}, "ground_state": {"method": "r²SCAN+rVV10", "program": "dft", "energy_above_hull_meV_per_atom": 19, "magnetic_order": "none"}, "notes_on_the_results": {"notes": ["Every transition is moved up by 0.44 eV, which makes the least direct gap 2.84 eV, as in HSE06. The band gap in HSE06 is 2.75 eV, and without phonons nothing is absorbed between the two.", "The transition across r²SCAN+rVV10's least direct gap, at Γ, is allowed: its Kane energy 2|p|²/m is 3.54 eV, as a mean over polarisations (5.3 across c and 0.00 along c). That is summed over the 2 transitions within about 0.03 eV of the lowest. Another strong transition lies only 0.09 eV higher, and isn't counted.", "The polarisations' onsets lie close together: their spread, from where one reaches 1 per μm to where all do, is 0.08 eV.", "Up to 10 eV, the mean ε₂, smoothed by 0.1 eV, has peaks of 4.9 at 4.1 eV and 5.8 at 6.0 eV.", "Sunlight (AM1.5G) offers 3.5 mA/cm² above the band gap of 2.75 eV, of which a film 500 nm thick on a mirror, with no reflection at its front, absorbs 2.7 by direct transitions. With only the radiative loss of a perfect absorber with that gap, a film's efficiency would be 5.9%.", "The remaining notes are on the crystal's structure and ground state.", "Another structure of this formula, one built by analogy with a form of RbGeBr₃, in space group Pna2_1, lies 12 meV per atom below the crystal."]}, "run_times": {"this_property": ["HSE06 single point with band energies (10 atoms, 50 k-points, bands at 1 k-point): 23 s on 16 vCPUs (Intel Xeon).", "r²SCAN+rVV10 single point with independent-particle optics (10 atoms, 4×4×4 k-mesh, 97 bands, k·p interpolation between the k-points): 45 s on 4 vCPUs (Intel Xeon).", "r²SCAN+rVV10 single point with independent-particle optics (10 atoms, 4×4×4 k-mesh, 1 k-point for the optics, 20 empty bands): 58 s on 4 vCPUs (Intel Xeon).", "Together these used 13 vCPU-minutes."]}}